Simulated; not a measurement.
{"formula": "SrLa4Si3O13", "space_group": "P6_3", "property": "Bader charges", "method": {"name": "r²SCAN, with Bader's analysis of the density", "program": "our DFT code", "known_error": "In our tests on over 100 crystals, our DFT code's and VASP's mean charges of an element differed by 0.01 e in the median, and by about 0.3 e at most, in perchlorates, where our DFT code's match a calculation with all the electrons."}, "notes": ["Sites are numbered by element in the order of the structure's list, and are given only where an element's atoms differ by 0.05 e or more.", "A Bader charge is not an oxidation state: in a salt it's usually smaller, and in an alloy it also counts how the atoms share the space.", "Our own script averages the atoms' charges, and gives any maximum of the density on a bond between two like atoms of a non-metal or metalloid to those atoms.", "The remaining notes are on the crystal's structure and ground state.", "The gap in r²SCAN is typically 20 to 30% too narrow, by our tests."], "structure": {"cell": {"a": 9.707, "c": 7.247}, "sites": [["Sr", "2b", "1/3", "2/3", -0.0014], ["La", "2b", "1/3", "2/3", 0.4984], ["La", "6c", 0.0127, 0.2449, 0.7509], ["Si", "6c", 0.03, 0.4003, 0.2489], ["O", "2a", 0, 0, 0.2582], ["O", "6c", 0.0886, 0.3383, 0.0719], ["O", "6c", 0.0898, 0.3449, 0.4314], ["O", "6c", 0.1228, 0.5939, 0.2538], ["O", "6c", 0.1618, 0.6784, 0.7435]], "relaxed_in": "r²SCAN", "starting_structure": "a calculated one from the Materials Project"}, "values": {"mean_charges_e": {"Sr": 1.65, "La": 2.23, "Si": 3.3, "O": -1.57}, "charges_of_unlike_sites_e": {"O1": -1.36, "O2": -1.59, "O3": -1.58, "O4": -1.59, "O5": -1.6}, "mean_basin_volumes_Å3": {"Sr": 16.0, "La": 18.4, "Si": 2.8, "O": 15.2}}, "ground_state": {"method": "r²SCAN", "program": "our DFT code", "energy_above_hull_meV_per_atom": 0, "magnetic_order": "none"}, "run_times": {"this_property": ["Our DFT code, r²SCAN single point with Bader charges (42 atoms, 80 k-points): 22 s on 16 vCPUs (AMD EPYC)."]}}